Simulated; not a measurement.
{"formula": "RbPb2Br5", "space_group": "I4/mcm", "property": "phonon spectrum", "method": {"name": "harmonic phonons by finite displacements in r²SCAN+rVV10", "program": "The DFT code for the forces and phonopy 4.13 for the interpolation, with our own scripts for the force constants and sums", "known_error": "In our tests of r²SCAN on insulators without moments, the highest optical frequency at Γ, without any longitudinal shift, was typically 1.3% from the measured one (91 crystals) and the entropy at 298 K 1.2% (62), with nine in ten within about 6 and 4%, but one soft polar mode was 30% too low."}, "notes": ["The force constants are from frozen waves at 4 distinct wavevectors, on a superlattice that is at least 16 Å across.", "The LO–TO splitting is from Born charges and ε∞ found by perturbation theory with r²SCAN.", "The optical frequencies at Γ are without the shift of the longitudinal modes.", "The sums over the modes are given whether or not the crystal survives to each temperature, and leave out anharmonicity and thermal expansion.", "An instability between the calculated wavevectors could be missed, as could a weak one to a uniform strain.", "The Debye temperature is that of a Debye spectrum with the same mean frequency, and can lie far from the usual one, which rests on the sound waves.", "The dispersion's lines are in the reciprocal axes of the conventional cell, and run from Γ up to the wave that doubles the primitive cell. A point with * is interpolated, which is least sure for the lowest branches, and can make a real mode imaginary. At ζ = 0 the longitudinal modes have their shift for that direction.", "Wavevectors q are in the reciprocal axes of the conventional cell.", "The vibrations are calculated without spin–orbit coupling, which can shift them with such heavy atoms.", "The remaining notes are on the crystal's structure and ground state.", "Without spin–orbit coupling, the gap in r²SCAN+rVV10 of a halide of Tl or Pb is typically about 10% too narrow.", "With spin–orbit coupling a gap in r²SCAN+rVV10 is usually too narrow, so it needn't be nearer the real one than the gap without."], "values": {"has_imaginary_modes": false, "highest_frequency_cm-1": 155, "optical_frequencies_at_gamma_cm-1": [31, 31, 33, 36, 36, 42, 49, 50, 50, 54, 57, 61, 61, 65, 68, 71, 72, 72, 74, 74, 76, 78, 78, 80, 81, 81, 81, 84, 88, 90, 91, 99, 99, 99, 105, 116, 116, 116, 116, 119, 134, 136, 137, 137, 147], "highest_longitudinal_frequency_at_gamma_cm-1": 153, "frequencies_at_zone_boundary_cm-1": {"q = (0, 0, 1)": [20, 20, 33, 33, 35, 35, 42, 44, 44, 45, 51, 51, 52, 52, 56, 62, 62, 64, 68, 68, 68, 70, 72, 76, 78, 80, 81, 85, 85, 86, 86, 90, 90, 93, 101, 101, 105, 107, 112, 112, 113, 118, 118, 131, 136, 136, 152, 155], "q = (1/2, 0, 1/2)": [25, 25, 31, 31, 34, 34, 40, 40, 48, 48, 53, 53, 55, 55, 61, 61, 61, 61, 65, 65, 69, 69, 74, 74, 79, 79, 82, 82, 85, 85, 91, 91, 97, 97, 102, 102, 110, 110, 114, 114, 118, 118, 132, 132, 134, 134, 146, 146], "q = (1/2, 1/2, 0)": [27, 28, 30, 31, 33, 34, 34, 41, 42, 49, 50, 52, 56, 56, 57, 59, 61, 66, 67, 68, 69, 71, 74, 77, 77, 78, 81, 83, 84, 88, 90, 94, 96, 100, 102, 109, 110, 110, 112, 115, 118, 122, 123, 124, 125, 134, 147, 153]}, "dispersion_cm-1": {"(ζ, 0, 0)": {"ζ = 0": [0, 0, 0, 31, 31, 33, 36, 42, 47, 49, 50, 54, 57, 59, 61, 61, 65, 68, 71, 72, 74, 74, 76, 78, 78, 80, 81, 81, 81, 83, 88, 90, 91, 97, 99, 99, 105, 114, 116, 117, 117, 119, 128, 134, 136, 137, 147, 150], "ζ = 1/2*": [26, 26, 31, 31, 32, 35, 40, 40, 44, 50, 52, 53, 55, 58, 58, 60, 60, 61, 65, 66, 71, 71, 72, 76, 78, 79, 82, 82, 84, 86, 89, 92, 98, 100, 100, 102, 111, 111, 111, 114, 116, 124, 126, 133, 135, 138, 142, 149], "ζ = 1": [20, 20, 33, 33, 35, 35, 42, 44, 44, 45, 51, 51, 52, 52, 56, 62, 62, 64, 68, 68, 68, 70, 72, 76, 78, 80, 81, 85, 85, 86, 86, 90, 90, 93, 101, 101, 105, 107, 112, 112, 113, 118, 118, 131, 136, 136, 152, 155]}, "(ζ, ζ, 0)": {"ζ = 0": [0, 0, 0, 31, 31, 33, 36, 42, 47, 49, 50, 54, 57, 59, 61, 61, 65, 68, 71, 72, 74, 74, 76, 78, 78, 80, 81, 81, 81, 83, 88, 90, 91, 97, 99, 99, 105, 114, 116, 117, 117, 119, 128, 134, 136, 137, 147, 150], "ζ = 1/4*": [17, 19, 29, 30, 35, 36, 37, 39, 43, 44, 50, 52, 54, 57, 58, 62, 63, 67, 68, 70, 71, 74, 74, 76, 77, 80, 82, 82, 83, 87, 87, 93, 95, 95, 102, 106, 106, 112, 114, 116, 117, 125, 128, 131, 131, 132, 147, 151], "ζ = 1/2": [27, 28, 30, 31, 33, 34, 34, 41, 42, 49, 50, 52, 56, 56, 57, 59, 61, 66, 67, 68, 69, 71, 74, 77, 77, 78, 81, 83, 84, 88, 90, 94, 96, 100, 102, 109, 110, 110, 112, 115, 118, 122, 123, 124, 125, 134, 147, 153]}, "(0, 0, ζ)": {"ζ = 0": [0, 0, 0, 31, 31, 33, 36, 36, 42, 49, 50, 50, 54, 57, 61, 61, 65, 71, 72, 72, 73, 74, 74, 76, 78, 78, 80, 81, 81, 81, 84, 88, 90, 99, 99, 99, 105, 107, 116, 116, 117, 117, 119, 134, 137, 137, 147, 153], "ζ = 1/2*": [15, 15, 22, 33, 33, 33, 39, 39, 42, 47, 48, 48, 56, 57, 63, 63, 66, 66, 68, 68, 68, 73, 74, 76, 77, 79, 80, 83, 83, 84, 84, 91, 91, 96, 100, 100, 106, 107, 114, 114, 116, 118, 118, 133, 136, 136, 150, 154], "ζ = 1": [20, 20, 33, 33, 35, 35, 42, 44, 44, 45, 51, 51, 52, 52, 56, 62, 62, 64, 68, 68, 68, 70, 72, 76, 78, 80, 81, 85, 85, 86, 86, 90, 90, 93, 101, 101, 105, 107, 112, 112, 113, 118, 118, 131, 136, 136, 152, 155]}}, "density_of_states": {"bin_width_cm-1": 10, "percent_of_modes": [0, 1, 5, 9, 6, 10, 11, 12, 9, 7, 7, 10, 4, 5, 3, 1]}, "mean_frequency_cm-1": 79, "mean_frequency_by_element_cm-1": {"Rb": 67, "Pb": 57, "Br": 91}, "debye_temperature_of_the_mean_frequency_K": 152, "widest_gap_cm-1": 0, "zero_point_energy_meV_per_atom": 14.7, "vibrational_free_energy_meV_per_atom": {"50 K": 12, "100 K": 2, "200 K": -34, "298 K": -82, "600 K": -274, "1000 K": -589}, "vibrational_entropy_J_per_K_mol_atoms": {"50 K": 12.2, "100 K": 25.8, "200 K": 42.0, "298 K": 51.8, "600 K": 69.1, "1000 K": 81.8}, "isochoric_heat_capacity_J_per_K_mol_atoms": {"50 K": 16.4, "100 K": 22.1, "200 K": 24.2, "298 K": 24.6, "600 K": 24.9, "1000 K": 24.9}, "isochoric_specific_heat_at_298_K_J_per_g_K": 0.219, "mean_on_site_force_constant_N_per_m": {"Rb": 24, "Pb": 53, "Br": 43}, "rms_displacement_along_one_axis_at_298_K_Å": {"Rb": 0.163, "Pb": 0.155, "Br": 0.146}, "rms_displacement_along_one_axis_at_0_K_Å": {"Rb": 0.057, "Pb": 0.044, "Br": 0.053}, "rms_displacement_by_axis_at_298_K_Å": {"Rb": {"c": 0.153, "perpendicular to c": 0.168}, "Pb": {"c": 0.176, "perpendicular to c": 0.143}, "Br": {"c": 0.151, "perpendicular to c": 0.143}}}, "structure": {"cell": {"a": 8.394, "c": 14.41}, "sites": [["Rb", "4a", 0, 0, 0.25], ["Pb", "8h", 0.1633, 0.6633, 0], ["Br", "4c", 0, 0, 0], ["Br", "16l", 0.1549, 0.6549, 0.3629]], "relaxed_in": "r²SCAN+rVV10", "starting_structure": "a measured one from the Crystallography Open Database"}, "ground_state": {"method": "r²SCAN+rVV10", "program": "dft", "energy_above_hull_meV_per_atom": 0, "magnetic_order": "none"}, "notes_on_the_results": {"notes": ["The zone's boundary is listed only where a wave doubles the cell. The softest mode there has 79% of its kinetic energy on Pb and 21% on Br, and moves the atoms mostly perpendicular to c. Pb moves furthest.", "The spectrum has no gap wider than 6 cm⁻¹."]}, "run_times": {"this_property": ["r²SCAN+rVV10 single point (16 atoms, 4×4×4 k-mesh): 22 s on 4 vCPUs (AMD EPYC).", "r²SCAN+rVV10 single point, 35 runs: from 10 s (16 atoms, 4×4×4 k-mesh) to 35 s (32 atoms, 32 k-points) on 16 vCPUs (AMD EPYC), summing to 14 min.", "r²SCAN DFPT permittivity and Born charges with their ground state (16 atoms, 16 k-points, further k-points of its own for the field's response): 14 s on 16 vCPUs (Intel Xeon).", "phonopy, phonon spectrum and thermal properties from given force constants (16 atoms): 3 s on 4 vCPUs (AMD EPYC).", "phonopy, phonon density of states from given force constants (16 atoms): 2 s on 4 vCPUs (AMD EPYC).", "phonopy, phonon dispersion from given force constants (16 atoms): 2 s on 4 vCPUs (AMD EPYC).", "Together these used 3.8 vCPU-hours."]}}